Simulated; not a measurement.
{"formula": "AcNpO5", "space_group": "Immm", "property": "Bader charges", "method": {"name": "r²SCAN, with Bader's analysis of the density", "program": "our DFT code", "known_error": "In our tests on over 100 crystals, our DFT code's and VASP's mean charges of an element differed by 0.01 e in the median, and by about 0.3 e at most, in perchlorates, where our DFT code's match a calculation with all the electrons."}, "notes": ["Sites are numbered by element in the order of the structure's list, and are given only where an element's atoms differ by 0.05 e or more.", "A Bader charge is not an oxidation state: in a salt it's usually smaller, and in an alloy it also counts how the atoms share the space.", "Our own script averages the atoms' charges, and gives any maximum of the density on a bond between two like atoms of a non-metal or metalloid to those atoms.", "The values leave out spin–orbit coupling.", "The remaining notes are on the crystal's structure and ground state.", "Where empty 5f levels set the gap, that in r²SCAN can be far narrower than a hybrid functional's, and we haven't tested it against measurement.", "With spin–orbit coupling a gap in r²SCAN is usually too narrow, so it needn't be nearer the real one than the gap without."], "values": {"mean_charges_e": {"Ac": 2.4, "Np": 2.97, "O": -1.07}, "charges_of_unlike_sites_e": {"O1": -1.08, "O2": -1.15, "O3": -1.0}, "mean_basin_volumes_Å3": {"Ac": 23.5, "Np": 13.3, "O": 17.9}}, "structure": {"cell": {"a": 4.241, "b": 6.831, "c": 8.757}, "sites": [["Ac", "2a", 0, 0, 0], ["Np", "2c", 0.5, 0.5, 0], ["O", "2d", 0.5, 0, 0.5], ["O", "4h", 0, 0.2949, 0.5], ["O", "4i", 0, 0, 0.2845]], "relaxed_in": "r²SCAN", "starting_structure": "a calculated one from the Alexandria database"}, "ground_state": {"method": "r²SCAN", "program": "our DFT code", "energy_above_hull_meV_per_atom": 0, "magnetic_order": "none"}, "run_times": {"this_property": ["Our DFT code, r²SCAN single point with Bader charges (7 atoms, 288 k-points): 15 s on 4 vCPUs (AMD EPYC)."]}}